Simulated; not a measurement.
{"material": "amorphous Hf₆₁Al₂₃Ti₁₆ oxide", "family": "amorphous high-κ oxides", "design": {"base": "Hf", "second": "Ti", "second_percent": 16, "third": "Al", "third_percent": 23, "fourth": null, "fourth_percent": 0, "nitrogen": 0}, "nominal_atomic_percent": {"Al": 7.97, "Hf": 21.14, "O": 65.34, "Ti": 5.55}, "method": "The learned potential PET-MAD-S 1.6 cooled 6 melts of about 100 atoms (starting temperature 4100 to 4400 K) at 90 to 98 K/ps, with its pressure corrected to DFT's, to 45% of their starting temperature, and then to 300 K in a few ps. r²SCAN+rVV10 then relaxed each glass's atoms and volume at 0 K. Springs kept the hot anions from pairing. So fast a quench leaves more disorder than a real glass has, and the composition may really crystallise or unmix. VASP then calculated the cells in r²SCAN+rVV10 at one k-point, without spin. A cell counts as relaxed if no force is over 0.15 eV/Å. A learned potential proposes how the ions follow a strain or a field, and directions in which it slides are pinned. That can leave one cell's modulus a fifth too high. The moduli are Voigt's averages, an upper bound. Neighbours are counted within 1.32 times the cation's usual distance to its three nearest anions, and their means are over the cations. The mean bond length averages each kind of bond's median. The formation energy is from the elements' crystals and molecules, whose runs had their own cutoff and k-meshes, with no correction. The electrons' responses are plain r²SCAN's. The spectrum is of independent electrons on a finer mesh, with the empty bands raised by HSE06's shift. Tauc's line is fitted where α is 30,000 to 200,000 per cm, and no gap is given where it ends well below the cells' lowest transitions. The index is at 633 nm, from ε∞ in a finite field, with that spectrum's dispersion.", "check_against_measurements": {"summary": "Against measurements on dense films and bulk glasses of oxides and oxynitrides, this method's mean error, and its root-mean-square error in a change, were: density 1% low and 5% (45 cases); Young's modulus 18% low and 21% (29 cases); index 1% high and 3% (34 cases); dielectric constant κ 3% low and 37% (76 cases); Tauc gap 13% low and 23% (31 cases, and 1 with no value). Over amorphous materials of all sorts, they were 1% high and 2% for 50 bond lengths, and 1% high and 13% for 53 coordination numbers. No formation energy or thermal conductivity was compared.", "properties": {"density": {"bar": "met", "least_change_taken_as_resolved": "12%"}, "Young's modulus": {"bar": "missed, with an error in a change of 21% (23% among films), against a bar of 11% and 64% for predicting no change", "least_change_taken_as_resolved": "26%"}, "refractive index": {"bar": "missed, with an error in a change of 4.1% among films, against a bar of 3.5% and 19% for predicting no change", "least_change_taken_as_resolved": "7%"}, "dielectric constant κ": {"bar": "missed, with an error in a change of 37% (45% among films), against a bar of 15% and 90% for predicting no change", "least_change_taken_as_resolved": "57%"}, "Tauc gap": {"bar": "missed, with an error in a change of 23%, against a bar of 9% and 39% for predicting no change", "least_change_taken_as_resolved": "26%"}, "mean bond length": {"bar": "missed, with an error in a change of 2.7% among films, against a bar of 2% and 22% for predicting no change", "least_change_taken_as_resolved": "4%"}, "mean coordination number": {"bar": "missed, with an error in a change of 13% (15% among films), against a bar of 10% and 69% for predicting no change", "least_change_taken_as_resolved": "17%"}}}, "density_g_per_cm3": {"mean": 7.569, "standard_error": 0.077, "cells": 6}, "youngs_modulus_gpa": {"mean": 161.525, "standard_error": 7.428, "cells": 6}, "refractive_index": {"mean": 2.066, "standard_error": 0.007, "cells": 4}, "static_dielectric_constant": {"mean": 17.123, "standard_error": 0.453, "cells": 4}, "tauc_gap_ev": {"mean": 4.331, "standard_error": 0.063, "cells": 4}, "mean_coordination": {"mean": 6.0, "standard_error": 0.089, "cells": 6}, "mean_bond_length_angstrom": {"mean": 2.034, "standard_error": 0.005, "cells": 6}, "formation_energy_ev_per_atom": {"mean": -3.555, "standard_error": 0.005, "cells": 6}, "reuss_lower_bound_on_youngs_modulus_gpa": 151.298, "neighbours": {"Al": {"O": {"number": 4.875, "median_distance_angstrom": 1.832}}, "Hf": {"O": {"number": 6.583, "median_distance_angstrom": 2.117}}, "O": {"Al": {"number": 0.597, "median_distance_angstrom": 1.832}, "Hf": {"number": 2.133, "median_distance_angstrom": 2.117}, "Ti": {"number": 0.454, "median_distance_angstrom": 1.909}}, "Ti": {"O": {"number": 5.394, "median_distance_angstrom": 1.909}}}, "spectrum": {"note": "Near and below the gap it includes the defect states that so fast a quench leaves.", "photon_energy_ev": [3.3, 3.8, 4.3, 4.8, 5.3, 5.8, 6.3, 6.8, 7.3], "epsilon_2": [0.0, 0.001, 0.016, 0.193, 0.703, 1.373, 1.834, 2.378, 3.327]}, "notes_on_the_results": {"remarks": ["HSE06's highest filled and lowest empty levels at Γ, which may be a defect's, lie 4.06, 3.34, 4.30, 4.45 eV apart in the cells. It puts the six levels on each side of the gap 1.26 eV further apart, on average, than r²SCAN does.", "Tauc's line is fitted to the cells' mean r²SCAN spectrum of independent electrons, raised by that much, where α is 30,000 to 200,000 cm⁻¹. α first reaches 10,000 cm⁻¹ at 4.70 eV and 100,000 cm⁻¹ at 5.45 eV.", "The cells' own indices are 2.055, 2.065, 2.086, 2.056, and those cells' mean density is 7.499 g/cm³."]}, "run_times": ["melt and quench on the learned potential PET-MAD-S 1.6 (with VASP's single points, to correct its pressure), 6 runs (98 to 101 atoms): 9,953 to 17,351 s each on 4 vCPUs (AMD EPYC).", "r²SCAN+rVV10 relaxation in VASP, 6 runs (98 to 101 atoms): 328 to 1,413 s each on 16 vCPUs (AMD EPYC, Intel Xeon).", "r²SCAN response to a field in VASP, 4 runs (98 to 101 atoms): 847 to 1,923 s each on 16 vCPUs (AMD EPYC, Intel Xeon).", "r²SCAN+rVV10 force constants in VASP, 4 runs (98 to 101 atoms): 601 to 1,578 s each on 16 vCPUs (AMD EPYC).", "r²SCAN+rVV10 elastic constants in VASP, 6 runs (98 to 101 atoms): 719 to 2,538 s each on 16 vCPUs (AMD EPYC, Intel Xeon).", "HSE06 levels in VASP, 4 runs (98 to 101 atoms): 141 to 320 s each on 16 vCPUs (AMD EPYC, Intel Xeon).", "r²SCAN optical spectrum in VASP, 4 runs (98 to 101 atoms): 606 to 1,064 s each on 16 vCPUs (AMD EPYC, Intel Xeon)."]}